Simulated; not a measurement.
{"formula": "VCr2Pd9", "space_group": "P4/mmm", "property": "Bader charges", "method": {"name": "r²SCAN, with Bader's analysis of the density", "program": "our DFT code", "known_error": "In our tests on over 100 crystals, our DFT code's and VASP's mean charges of an element differed by 0.01 e in the median, and by about 0.3 e at most, in perchlorates, where our DFT code's match a calculation with all the electrons."}, "notes": ["A Bader charge is not an oxidation state: in a salt it's usually smaller, and in an alloy it also counts how the atoms share the space.", "Our own script averages the atoms' charges, and gives any maximum of the density on a bond between two like atoms of a non-metal or metalloid to those atoms.", "Electrons between the atoms, as in an electride, count as an atom's unless the density has a maximum there.", "The remaining notes are on the crystal's structure and ground state.", "r²SCAN puts the magnetic metals Cr, Fe and Co too low in energy beside many of their compounds, so one that has been made can seem unstable, most of all where that element is among its competing phases.", "r²SCAN can give a metal moments that are too large, or that the real one lacks, and can choose the wrong order."], "caution": "The crystal's structure or ground state is in some doubt; see the notes after the results.", "structure": {"cell": {"a": 3.879, "c": 11.729}, "sites": [["V", "1a", 0, 0, 0], ["Cr", "2g", 0, 0, 0.3355], ["Pd", "1c", 0.5, 0.5, 0], ["Pd", "2e", 0, 0.5, 0.5], ["Pd", "2h", 0.5, 0.5, 0.3314], ["Pd", "4i", 0, 0.5, 0.1631]], "relaxed_in": "r²SCAN", "starting_structure": "a calculated one from the Alexandria database"}, "values": {"mean_charges_e": {"V": 1.29, "Cr": 1.01, "Pd": -0.37}, "mean_basin_volumes_Å3": {"V": 10.0, "Cr": 10.8, "Pd": 16.1}}, "ground_state": {"method": "r²SCAN", "program": "our DFT code", "energy_above_hull_meV_per_atom": 2, "magnetic_order": "ferrimagnetic"}, "notes_on_the_results": {"notes": ["The remaining notes are on the crystal's structure and ground state.", "In its magnetic order, a distortion shifts atoms by up to 0.03 Å, which is averaged out in the structure that is given."]}, "run_times": {"this_property": ["Our DFT code, r²SCAN single point with Bader charges (24 atoms, 294 k-points, spin-polarised): 3.3 min on 16 vCPUs (AMD EPYC)."]}}